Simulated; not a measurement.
{"subject": "In₂O₃ with Cl on 1.04% of the O sites (4.8×10²⁰ cm⁻³)", "series": ["Dopants on 1.04% of the O sites of In₂O₃ (4.8×10²⁰ cm⁻³)", "Cl on O in In₂O₃"], "host": {"name": "In₂O₃", "space_group": "Ia-3", "conventional_vectors_ang": {"a": [0.0, 0.0, -10.157], "b": [0.0, 10.157, 0.0], "c": [10.157, 0.0, 0.0]}, "about": "Its lattice was relaxed beforehand in our DFT code, with r²SCAN.", "conduction_edge_at": "Γ", "valence_edge_at": "0.19 of the way from Γ to H"}, "cell": {"about": "One neutral dopant in a periodic cell with the undoped lattice, so the dopants form an ordered array, all of them substitutional, with no pairs, clusters or compensating defects. It doesn't show whether so much can be dissolved, or how much of it would be active in a real sample. In particular, one neutral dopant can't form a negative DX centre by taking another's electron.", "formula": "In64O95Cl", "nearest_dopants_apart_ang": 14.4, "vectors_ang": [[0.0, 10.157, 10.157], [10.157, 0.0, 10.157], [10.157, 10.157, 0.0]]}, "structure": {"method": "r²SCAN in VASP 6.6.1 (our patched build), on a k-mesh of 3×3×3, through Γ, with our own optimiser. PBEsol first relaxed 6 starts with no symmetry in a cell of 80 atoms: the dopant on its site, with its neighbours moved out or in, with a bond broken in either of two ways, and shaken. r²SCAN then relaxed the lowest few there, each with the symmetry that it nearly had, and the best once more with no symmetry and a bond stretched. The lowest, and up to three others that might be lower at this concentration, were then relaxed in this cell. A form with less symmetry is taken only if it's lower by about 0.03 eV. In r²SCAN, a dopant whose valence differs from the replaced atom's began with a moment, and unless one is given lost it, or was lower without it. A hybrid's own relaxation, which wasn't run, might trap a carrier that this leaves free.", "site": "O site, beside 4 In", "point_group": "1", "keeps_the_site's_symmetry": true, "dopant's_move_ang": 0.32, "bonds_ang": ["In 2.406", "In 2.500", "In 2.526", "In 2.646"], "the_replaced_atom's_bonds_ang": ["In 2.135", "In 2.183", "In 2.205", "In 2.228"], "atoms_near_the_dopant_ang": ["Cl 0.000 0.000 0.000", "In -0.940 1.029 1.961", "In -0.805 -1.881 -1.437", "In 1.973 0.619 -1.451", "In 1.469 -1.728 1.364", "O -1.817 2.040 0.231", "O 0.598 -0.720 -2.671", "O 0.613 -0.314 2.855", "O 2.883 -0.687 0.148", "O 0.633 -2.969 -0.260", "O 0.648 2.067 -2.221", "O -2.205 -0.386 -2.214", "O -2.163 -0.676 2.470", "O -2.127 -2.633 0.158", "O 2.880 2.084 -0.261", "O 0.522 2.496 2.501", "In -0.797 0.849 -3.429", "In -0.802 3.397 -1.191", "In -3.319 1.191 -1.194", "O 0.185 -3.087 2.510", "O -2.124 2.404 -2.602"]}, "lattice_strain": {"method": "r²SCAN in VASP 6.6.1 (our patched build): the doped cell's stress, less the undoped cell's and corrected for the plane waves' cutoff and the forces left on its atoms, over the host's stiffness. This is the strain that would free the cell, to first order, averaged over the dopant's orientations. It includes the free carriers' own effect. The bands below are at the undoped lattice, and the gap's further change is the undoped host's under this strain, in r²SCAN.", "known_error": "Against measured lattices, for 17 dopants in Si, Ge, diamond, GaAs, GaSb and two oxides, the median error in the strain over the dopants' density was 0.25 Å³, or 9%, with every sign right, which passed our check. In those oxides, Nb's in SrTiO₃ was 1% too large, and Sn's in In₂O₃ 37% too small. It has no layered host.", "mean_linear_strain_percent": 0.273, "linear_strain_over_the_dopants'_density_ang3": 5.72, "gap's_further_change_eV": -0.046}, "bands": {"method": "Each method is a self-consistent run in VASP 6.6.1 (our patched build) on the structure above, with a Gaussian smearing of 0.08 eV and no spin–orbit coupling. Our own script unfolds its orbitals by projecting them on the host's Bloch states. A doped cell's band edge is where most of the weight of the host's edge state has gone, so the dopant's own states may lie in the gap beyond it. Where the dopant splits degenerate states, an edge or valley is the mean of those that fold onto one k-point of the cell. Changes are from the same cell with no dopant, and an edge's own shift is against the mean potential at the cores of the host's atoms beyond the dopant's neighbours. A share on an atom is that of the weight within all the atoms' spheres. Carriers count as free where over half of their orbital (or 35%, if that gives a whole number of them) lies on the host's few states nearest the edge, or nearly all on its nearest dozen, and the edge itself holds some. Two filled orbitals that share one such state evenly count as one. The plane waves reach 430 eV, with the PAW files Cl_GW, In_d_GW and O_GW. The undoped host's Fermi surface for that many carriers comes from fine k-meshes of its primitive cell, in the same method, at 0 K, and gives the rigid bands' values. The unfolded band's shift and slope at one pair of k-points then give the values with the dopant, and those with the same carriers in a uniform background in its place. Those points lie away from the array's Bragg planes, on HSE06's surface for the nearest of 0.5, 1, 2 or 3 carriers in the cell. An ordered array also slows an orbital just by mixing in the host's states that it folds nearby, as a random alloy wouldn't. So the slope is divided by that which the same mixture of up to 14 of the nearest would have in the rigid bands. The Fermi level and the edges keep the array's repulsion between those states, except among nearly level ones, whose mean is taken. The optical mass is ne²/ε₀ωp², with ωp unscreened, so a measured plasma edge lies lower by about √ε∞. It has no enhancement by phonons. None of these functionals has the carriers' dynamical screening, which narrows a real doped crystal's gap, and only the hybrid has part of their exchange. The absorption edge is the lowest vertical transition that the carriers don't block, whether or not it's allowed, with no excitons or band tails. The band that holds no carriers is taken to shift as its edge does. The array folds host states near the conduction edge onto each other, and the dopant's self-consistent potential mixes them. The scattering potential is the root-mean-square matrix element between those that first become nearly level, about 0.99 eV from the edge and 0.54 Å⁻¹ apart, times the cell's volume. Where a second band is nearly level at the same wavevector, the mean includes the element with it too, which may be zero by symmetry. In the Born approximation the rate of scattering between them goes as its square. It isn't a mobility, and says nothing of scattering between other states. It's left out where the dopant mixes them strongly with further levels.", "known_error": "The masses missed our check against measured plasma energies: for 10 pairs of host and dopant, HSE06's median error was 32%, and the meta-GGAs' 19 to 34%. In HSE06, Mo in In₂O₃ got no mass, and counts as a miss. P in Ge was within 1%, Sn in In₂O₃ about 10% too light, C in GaAs 45% too heavy, and Nb in SrTiO₃ 65% too light. Two labs' masses for Al in ZnO themselves differ by a factor of 1.8. The rise of the absorption edge, or of the Fermi level over the valence edge, missed our check: for 10 donors in oxides and GaN, HSE06's was always above the measured one, by a median of 0.24 eV, or 82%, and the meta-GGAs' by 0.23 to 0.29 eV. It had the right order in 39 of the 41 pairs of one lab's samples that differ by over 0.05 eV. The gap's narrowing by carriers missed our check: for Si in β-Ga₂O₃ and Zn in GaAs, HSE06 gave only about 12% of that inferred from measurements, and the meta-GGAs about 5%. In our tests on F in ZnO and Al in Si, a cutoff of 620 eV with finer grids moved the meta-GGAs' change of gap, Fermi level and mass by at most 1%. For Al in 54 atoms of Si, a finer k-mesh moved HSE06's by 3%, 1% and under 1%. The array's shape matters. For 147 dopants in two shapes of cell, scaled to one concentration, r²SCAN's change of gap differed by a median of 0.012 eV (28% of it), and for one in ten by over 0.04 eV, or more than its own size. Between two shapes of cell, for 120 donors and acceptors in r²SCAN, the dopant's effect on the Fermi level differed by a median of 0.006 eV (2% of its depth), and for one in ten by over 0.04 eV (9%). Its effect on the mass differed by under 4% of the mass for nine in ten. ", "r²SCAN, a meta-GGA": {"k_mesh": "3×3×3, through Γ", "spin": "It was run without spin.", "outcome": "Each dopant gives 1 free electron to the host's conduction band, or 4.8×10²⁰ cm⁻³.", "undoped_gap_eV": 1.647, "gap_change_eV": 0.006, "conduction_edge": {"shift_eV": -0.01, "weight_kept_percent": 99, "on_the_dopant_percent": 0.4}, "valence_edge": {"shift_eV": -0.016, "weight_kept_percent": 98, "on_the_dopant_percent": 0.1, "split_between": [{"shift_eV": -0.139, "weight_percent": 10}, {"shift_eV": -0.004, "weight_percent": 88}]}, "free_electrons": {"with_the_dopant": {"fermi_level_above_the_conduction_edge_eV": 0.842, "fermi_level_above_the_valence_edge_eV": 2.495, "absorption_edge's_rise_eV": 0.852, "optical_mass_in_electron_masses": 0.329, "unscreened_plasma_energy_eV": 1.41}, "undoped_in_a_uniform_background": {"gap_change_eV": -0.009, "fermi_level_above_the_conduction_edge_eV": 0.846, "absorption_edge's_rise_eV": 0.842, "optical_mass_in_electron_masses": 0.328, "unscreened_plasma_energy_eV": 1.42}, "undoped_with_rigid_bands": {"fermi_level_above_the_conduction_edge_eV": 0.845, "absorption_edge's_rise_eV": 0.849, "optical_mass_in_electron_masses": 0.329, "unscreened_plasma_energy_eV": 1.42, "states_at_the_fermi_level_per_eV_cm3": 1.1e+21}, "rigid_bands'_change_with_spin_orbit_coupling": {"fermi_level's_depth_eV": -0.001, "optical_mass_percent": 0}}, "band_at_the_fermi_surface": {"slope_over_the_undoped_band's": 1.0, "with_only_the_seven_nearest_put_down_to_the_array": 1.0, "with_the_array's_own_slowing": 1.0, "weight_kept_percent": 99, "on_the_dopant_percent": 0.4, "on_the_replaced_atom_when_undoped_percent": 0.4}, "scattering_potential_for_electrons_eV_ang3": 15.0}, "TASK, a meta-GGA made for band gaps": {"k_mesh": "3×3×3, through Γ", "spin": "It was run without spin.", "outcome": "Each dopant gives 1 free electron to the host's conduction band, or 4.8×10²⁰ cm⁻³.", "undoped_gap_eV": 2.666, "gap_change_eV": -0.014, "conduction_edge": {"shift_eV": -0.03, "weight_kept_percent": 99, "on_the_dopant_percent": 0.5}, "valence_edge": {"shift_eV": -0.016, "weight_kept_percent": 98, "on_the_dopant_percent": 0.1, "split_between": [{"shift_eV": -0.145, "weight_percent": 11}, {"shift_eV": -0.003, "weight_percent": 87}]}, "free_electrons": {"with_the_dopant": {"fermi_level_above_the_conduction_edge_eV": 0.757, "fermi_level_above_the_valence_edge_eV": 3.409, "absorption_edge's_rise_eV": 0.749, "optical_mass_in_electron_masses": 0.345, "unscreened_plasma_energy_eV": 1.38}, "undoped_in_a_uniform_background": {"gap_change_eV": -0.025, "fermi_level_above_the_conduction_edge_eV": 0.761, "absorption_edge's_rise_eV": 0.742, "optical_mass_in_electron_masses": 0.344, "unscreened_plasma_energy_eV": 1.38}, "undoped_with_rigid_bands": {"fermi_level_above_the_conduction_edge_eV": 0.758, "absorption_edge's_rise_eV": 0.764, "optical_mass_in_electron_masses": 0.345, "unscreened_plasma_energy_eV": 1.38, "states_at_the_fermi_level_per_eV_cm3": 1.1e+21}}, "band_at_the_fermi_surface": {"slope_over_the_undoped_band's": 1.0, "with_only_the_seven_nearest_put_down_to_the_array": 1.0, "with_the_array's_own_slowing": 1.0, "weight_kept_percent": 99, "on_the_dopant_percent": 0.5, "on_the_replaced_atom_when_undoped_percent": 0.4}, "scattering_potential_for_electrons_eV_ang3": 26.0}, "LAK, a meta-GGA made for gaps and bonding": {"k_mesh": "3×3×3, through Γ", "spin": "It was run without spin.", "outcome": "Each dopant gives 1 free electron to the host's conduction band, or 4.8×10²⁰ cm⁻³.", "undoped_gap_eV": 1.917, "gap_change_eV": 0.013, "conduction_edge": {"shift_eV": -0.002, "weight_kept_percent": 99, "on_the_dopant_percent": 0.4}, "valence_edge": {"shift_eV": -0.015, "weight_kept_percent": 97, "on_the_dopant_percent": 0.1, "split_between": [{"shift_eV": -0.137, "weight_percent": 11}, {"shift_eV": -0.003, "weight_percent": 87}]}, "free_electrons": {"with_the_dopant": {"fermi_level_above_the_conduction_edge_eV": 0.81, "fermi_level_above_the_valence_edge_eV": 2.739, "absorption_edge's_rise_eV": 0.826, "optical_mass_in_electron_masses": 0.335, "unscreened_plasma_energy_eV": 1.4}, "undoped_in_a_uniform_background": {"gap_change_eV": -0.002, "fermi_level_above_the_conduction_edge_eV": 0.814, "absorption_edge's_rise_eV": 0.815, "optical_mass_in_electron_masses": 0.334, "unscreened_plasma_energy_eV": 1.4}, "undoped_with_rigid_bands": {"fermi_level_above_the_conduction_edge_eV": 0.813, "absorption_edge's_rise_eV": 0.817, "optical_mass_in_electron_masses": 0.334, "unscreened_plasma_energy_eV": 1.4, "states_at_the_fermi_level_per_eV_cm3": 1.1e+21}}, "band_at_the_fermi_surface": {"slope_over_the_undoped_band's": 1.0, "with_only_the_seven_nearest_put_down_to_the_array": 1.0, "with_the_array's_own_slowing": 1.0, "weight_kept_percent": 99, "on_the_dopant_percent": 0.4, "on_the_replaced_atom_when_undoped_percent": 0.4}, "scattering_potential_for_electrons_eV_ang3": 15.0}, "no_result": {"HSE06": "It wasn't run in this cell."}, "agreement": "The methods agree on the number of free carriers. At the undoped lattice the gap changes by no more than 0.01 eV in r²SCAN, and narrows in TASK, and widens in LAK. Against the rigid bands', the optical mass changes by no more than 8% in r²SCAN, TASK and LAK."}, "run_times": ["PBEsol relaxation of a doped cell in VASP, 6 runs (80 atoms): 436 to 720 s each on 8 vCPUs (AMD EPYC, Intel Xeon).", "r²SCAN relaxation of a doped cell in VASP, 4 runs (80 to 160 atoms): 1,758 to 25,247 s each on 32 vCPUs (AMD EPYC, Intel Xeon).", "r²SCAN bands of the doped cell in VASP (160 atoms): 11,887 s on 32 vCPUs (Intel Xeon).", "r²SCAN bands of the undoped cell in VASP (160 atoms): 5,321 s on 32 vCPUs (Intel Xeon).", "r²SCAN bands of the undoped cell with carriers in a uniform background in VASP (160 atoms): 2,669 s on 32 vCPUs (Intel Xeon).", "TASK bands of the doped cell in VASP (160 atoms): 17,896 s on 32 vCPUs (Intel Xeon).", "TASK bands of the undoped cell in VASP (160 atoms): 5,901 s on 32 vCPUs (AMD EPYC).", "TASK bands of the undoped cell with carriers in a uniform background in VASP (160 atoms): 4,263 s on 32 vCPUs (Intel Xeon).", "LAK bands of the doped cell in VASP (160 atoms): 15,110 s on 32 vCPUs (AMD EPYC).", "LAK bands of the undoped cell in VASP (160 atoms): 6,269 s on 32 vCPUs (AMD EPYC).", "LAK bands of the undoped cell with carriers in a uniform background in VASP (160 atoms): 4,341 s on 32 vCPUs (AMD EPYC).", "r²SCAN stress of the doped cell in VASP (160 atoms): 24,746 s on 32 vCPUs (AMD EPYC).", "r²SCAN stress of the undoped cell in VASP (160 atoms): 5,708 s on 32 vCPUs (Intel Xeon)."]}